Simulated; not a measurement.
{"title": "A matched pair for the selective deposition of B-doped Si or SiGe: BCl₃, with no inhibitor, on bare Si and on Al₂O₃", "precursor": "BCl₃ [boron trichloride]", "series": ["Selective deposition: each precursor, with no inhibitor, on two surfaces. The first is bare Si(100), with buckled dimers (p(2×2)), and the second is amorphous Al₂O₃ with 7.2 OH per nm²", "Selective deposition: BCl₃ [boron trichloride], with no inhibitor, on two surfaces. The first is bare Si(100), with buckled dimers (p(2×2)), and the second is each member in turn"], "method": "Plane-wave PAW DFT, on periodic slabs. Learned potentials quenched any glass and proposed the poses and paths, and r²SCAN+rVV10 refined the lowest, so it gives the structures, bond lengths and charges. The other functionals' energies are single points on those structures, with hybrids only where the slab has a gap. A lower pose or path may exist, and only a few sorts of first reaction were searched.", "known_errors": "Such calculations failed our test of whether they predict a measured selectivity. A kinetic rule, which we fixed beforehand, turned their energies into a call of growth on one surface, on the other, or with no selectivity. It was right for 22 of 50 published cases (44%), where always saying “no selectivity” is right for 25. Of the 25 selective cases it got 6 and had 3 backwards, and it called 9 of the other 25 selective. Where all the functionals agreed it was right for 19 of 38. On 24 further cases it got 11, as does that same guess. This tests the slabs, the energies and that rule together, and says nothing of any one energy's accuracy. The simpler comparisons of rates that are given here weren't tested themselves, and neither they nor the methods' agreement should be read as a forecast of whether or where a film grows. Each surface is one small, ideal patch, which is taken to stay as it is. A rate is that of the most reactive site that was found, however scarce, so a face with few such sites can seem as reactive as one with many. Steps, grain boundaries, dirt, later reactions, the precursor's decomposition in the gas and the growth of nuclei are left out, so a ratio of first steps' rates isn't a film's selectivity. This method's transition states missed our check against measurements: r²SCAN+rVV10 put 18 of 19, mostly of small molecules on silicon and metals, lower against the gas than experiments do, and was off by 0.38 eV on average (76% of their mean size, or 3.7 decades in a rate at 250 °C), and rev-vdW-DF2 by 0.30 eV (59%). A second check judged r²SCAN+rVV10's mean errors by pass marks that we fixed beforehand. Its measurements are mostly of small molecules, and its desorptions mostly of weakly bound ones, near 200 K. The 55 free-energy barriers to desorption from metals were 22% off, mostly too high, which passes, but is no better than guessing one value for all (rev-vdW-DF2 was 30% off, mostly too low, and misses). Without Au and Ag r²SCAN+rVV10's error is 32%, which would miss. The 31 on bare oxides and graphite were 18% off, which passes (rev-vdW-DF2 was 29% off, and misses). The 20 prefactors of desorption were 1.5 decades off, mostly too high, which only just passes, but is no better than guessing one value for all. The 16 free-energy barriers to a first reaction on metals were 26% off, mostly too low, which misses (rev-vdW-DF2 was 26% off, mostly too low, and misses). The 14 free-energy barriers to a layer's decomposition on metals were 51% off, mostly too high, which misses, and is no better than guessing one value for all (rev-vdW-DF2 was 50% off, and misses). The worst was four times too high, in a perfect layer that left its fragments no free site, and 3 more layers gave no value. The 10 chances that a precursor reacts at a collision were 4.2 decades off, too high in 8, which misses, and is no better than guessing one value for all (rev-vdW-DF2 was 4.0 decades off, too high in 8, and misses). About half of those references are our estimates from the dose that saturates a face, whereas the calculation is for its best site. The 12 chances that H₂ or CH₄ reacts at a collision with a metal were 1.6 decades off, too high in 12, which passes (rev-vdW-DF2 was 1.0 decades off, too high in 10, and passes). The 43 full layers' densities were 27% off, which misses. On metals the outcome was right for 42 of 43 molecules that react on heating, and 18 of 27 that leave whole, which misses. Another 5 of its slowest cases hadn't ended. No rate was checked for a precursor of Mo, Ru or Hf, on a native oxide, or for any precursor on a layer. The Al₂O₃ slab isn't in its lowest form. The values here count from the slab as it was prepared, unless they say otherwise.", "definitions": "Energies are electronic ones, in eV, with no zero-point term. A binding energy, a top and a reaction energy count from the surface and the molecule apart, and are negative where they lie lower. A reaction's top is its highest saddle, or what stands in for one, and its products may lie higher still. Its barrier is that top above the whole molecule's bound state, as it's given. No barrier was searched between that state and the gas or a path's start, so the desorption barrier is taken as the binding's size. A reaction's values are those of the site where its path was followed, and its product may lie lower at another. A table of the fastest reaction's rates takes each method's own fastest at each temperature. A star marks what is bound to the surface, and ·H a molecule or ligand that has taken up a hydrogen.", "rates": {"about": "Rates are by transition-state theory, from each named method's energies on r²SCAN+rVV10's structures, with a value for each temperature. The spread is the range of the methods' logarithms. rev-vdW-DF2 and optB88-vdW are close kin, so their agreement shows little. Gases are ideal, with their translation, rigid rotation, symmetry number and spin. Calculated vibrations are r²SCAN+rVV10's harmonic ones, of the whole molecule and of the surface's light atoms that it engages. A small imaginary one counts as real, and any under 50 cm⁻¹ is raised to that. Estimated vibrations come from a rule of ours, which turns a gas's rigid motions into soft vibrations and is fitted to calculated ones, so their prefactors are only typical ones. On 919 calculated states, most of them outside that fit, it misses the free energy's thermal part by 12% on average (about 13-fold in a rate at 280 °C), and by far more with bulky ligands, so it's shifted to match a like calculated state where there is one. Every site is taken to cover 0.2 nm², to match the calculated one, to ignore its neighbours and to trap each molecule that strikes it while it's empty. Desorption follows from that by detailed balance. “At once” marks a constant over kT/h, about 10¹³ s⁻¹, where this theory fails and no spread is given. A reaction's rate is how fast an unreacted site is converted for good, if that were its only reaction. A product can fall back until its by-product leaves, or until a further step uses it up, which is assumed to take a second. Only the time that a site spends unreacted is counted, so a rate can exceed that step's. A reaction with no barrier, whose product lies below the bound molecule, is taken straight from the gas, with no wait as that molecule, so its rate is an upper limit. The rate includes the wait for a molecule, so it can't exceed the collisions, and methods that all reach that limit may still differ on the barrier. Tunnelling, other conformers and a weakly bound molecule's free gliding are left out, so the spread isn't the whole error. These are single steps on an ideal face, and not rates of growth.", "celsius": [400, 500, 600], "pressures_Pa": {"precursor": 10}}, "surfaces": {"bare Si": {"is": "bare Si(100), with buckled dimers (p(2×2))", "note": "The p(2×2) buckling stands in for the real face's closely related c(4×2).", "slab's_band_edges_from_the_vacuum_eV": {"r²SCAN+rVV10": {"highest_filled": -5.35, "lowest_empty": -4.9}, "HSE06-D3(BJ)": {"highest_filled": -5.51, "lowest_empty": -4.7}}}, "Al₂O₃": {"is": "amorphous Al₂O₃ with 7.2 OH per nm²", "note": "This is one patch of 1.1 nm² of one glass, whose sites differ from each other and from other patches'.", "slab's_band_edges_from_the_vacuum_eV": {"r²SCAN+rVV10": {"highest_filled": -6.72, "lowest_empty": -2.14}, "HSE06-D3(BJ)": {"highest_filled": -7.6, "lowest_empty": -1.92}}}}, "precursor_on_the_clean_surfaces": {"bare Si": {"cell": "1.18 nm², 72 atoms before the gas, 2×2 k-points and 510 eV", "whole_molecule": {"held_by": "1 bond between its B and the face's Si", "shortest_distances_Å": {"its B to the face's Si": 2.09}, "its_most_stretched_bond": "B–Cl, by 8%", "binding_energy_eV": {"r²SCAN+rVV10": -1.0, "rev-vdW-DF2": -0.99, "optB88-vdW": -1.11, "HSE06-D3(BJ)": -1.16, "spread": "0.17 eV (17%)"}, "vibrations": "calculated", "desorption": {"log10_prefactor_per_second_at_500_C": 15.9, "log10_rate_constant_per_second": {"r²SCAN+rVV10": [9.6, 10.4, 11.0], "rev-vdW-DF2": [9.6, 10.4, 11.1], "optB88-vdW": [8.8, 9.7, 10.4], "HSE06-D3(BJ)": [8.4, 9.3, 10.1], "spread": [1.2, 1.1, 1.0]}}}, "fastest_reaction_by_r²SCAN+rVV10_at_500_C": {"equation": "BCl₃ → BCl₂* + Cl*", "doubts": ["Some of these results are doubtful; see the notes after them."], "sort": "scission of its B–Cl bond", "reaction_energy_eV": {"r²SCAN+rVV10": -2.37, "rev-vdW-DF2": -2.16, "optB88-vdW": -2.31, "HSE06-D3(BJ)": -2.45, "spread": "0.29 eV (12%)"}, "vibrations": "calculated", "notes_on_the_results": {"doubts": ["No barrier was found on the path to its product. By r²SCAN+rVV10 at 500 °C its product mostly falls back, so its rate rests on the assumed further step, and would be higher if that is quicker."]}}, "log10_rate_of_the_fastest_reaction_per_site_per_second": {"r²SCAN+rVV10": [4.2, 2.9, 1.2], "rev-vdW-DF2": [3.4, 1.5, 0.0], "optB88-vdW": [4.1, 2.5, 0.9], "HSE06-D3(BJ)": [4.3, 3.3, 1.7], "spread": [0.9, 1.8, 1.7]}}, "Al₂O₃": {"cell": "1.11 nm², 111 atoms before the gas, 1×1 k-points and 540 eV", "doubts": ["Some of these results are doubtful; see the notes after them."], "whole_molecule": {"held_by": "1 bond between its B and the face's O and 2 hydrogen bonds between its Cl and the face's H", "shortest_distances_Å": {"its B to the face's O": 1.49, "its Cl to the face's H": 2.42}, "its_most_stretched_bond": "B–Cl, by 8%", "bader_charge_of_the_bound_molecule_e": -0.03, "binding_energy_eV": {"r²SCAN+rVV10": -1.87, "rev-vdW-DF2": -1.6, "optB88-vdW": -1.72, "HSE06-D3(BJ)": -1.97, "ωB97M-V": -1.98, "spread": "0.38 eV (20%)"}, "vibrations": "calculated", "desorption": {"log10_prefactor_per_second_at_500_C": 16.8, "log10_rate_constant_per_second": {"r²SCAN+rVV10": [4.4, 6.0, 7.2], "rev-vdW-DF2": [6.4, 7.7, 8.8], "optB88-vdW": [5.4, 6.9, 8.1], "HSE06-D3(BJ)": [3.6, 5.3, 6.6], "ωB97M-V": [3.5, 5.2, 6.5], "spread": [2.9, 2.5, 2.3]}}}, "fastest_reaction_by_r²SCAN+rVV10_at_500_C": {"equation": "O–H* + BCl₃ → O–BCl₂* + HCl", "doubts": ["Some of these results are doubtful; see the notes after them."], "sort": "exchange of its Cl with the face's O–H", "lengths_at_its_top_Å": {"O–H, parting": 0.97, "H–Cl, forming": 2.76, "B–O, forming": 1.35}, "barrier_eV": {"r²SCAN+rVV10": 0.65, "rev-vdW-DF2": 0.71, "optB88-vdW": 0.68, "HSE06-D3(BJ)": 0.68, "ωB97M-V": 0.68, "spread": "0.06 eV (9%)"}, "top_eV": {"r²SCAN+rVV10": -1.22, "rev-vdW-DF2": -0.89, "optB88-vdW": -1.04, "HSE06-D3(BJ)": -1.29, "ωB97M-V": -1.3, "spread": "0.41 eV (34%)"}, "reaction_energy_with_the_by_product_in_the_gas_eV": {"r²SCAN+rVV10": -1.13, "rev-vdW-DF2": -1.03, "optB88-vdW": -1.11, "HSE06-D3(BJ)": -1.2, "ωB97M-V": -1.19, "spread": "0.17 eV (15%)"}, "the_same_with_the_product_settled_to_a_lower_form_which_the_rates_do_not_use_eV": {"r²SCAN+rVV10": -1.23, "rev-vdW-DF2": -1.08, "optB88-vdW": -1.2, "HSE06-D3(BJ)": -1.28, "ωB97M-V": -1.33, "spread": "0.25 eV (20%)"}, "desorption_barrier_of_the_by_product_eV": {"r²SCAN+rVV10": 0.58, "rev-vdW-DF2": 0.47, "optB88-vdW": 0.55, "HSE06-D3(BJ)": 0.54, "ωB97M-V": 0.52, "spread": "0.11 eV (19%)"}, "vibrations": "calculated and estimated", "log10_prefactor_per_second_at_500_C": 13.4, "notes_on_the_results": {"doubts": ["Its saddle is very loose, or another motion's.", "A path with a saddle 0.25 eV lower was passed over, for its poorer product or its other stages."]}}, "log10_rate_of_the_fastest_reaction_per_site_per_second": {"r²SCAN+rVV10": [4.3, 4.2, 4.2], "rev-vdW-DF2": [4.3, 4.2, 4.1], "optB88-vdW": [4.3, 4.2, 4.2], "HSE06-D3(BJ)": [4.3, 4.2, 4.2], "ωB97M-V": [4.3, 4.2, 4.2], "spread": [0.0, 0.0, 0.1]}, "other_reactions": [{"equation": "BCl₃ → BCl₂* + Cl*", "r²SCAN+rVV10": {"top_eV": -1.47, "reaction_energy_eV": -1.59}, "notes_on_the_results": {"doubts": ["At 500 °C its product mostly falls back."]}}], "notes_on_the_results": {"doubts": ["One of the face's protons moved to, or well towards, another atom under the bound molecule. The binding includes that, and no barrier to it was searched for."]}}}, "comparison": {"about": "These are calculated steps on ideal slabs, and no forecast of whether or where a film grows, even where the methods agree. A rule that we built on such steps called 22 of 50 published cases of selective deposition rightly (44%), where always saying “no selectivity” gets 25. What follows comes from the same states as the rates above. The precursor's uptake is how often an empty site gains it for at least a second. Where the bound molecule stays that long, every collision is assumed to count, less any that a calculated saddle before that state turns back. Otherwise it's the collisions times the chance of its likeliest reaction that leaves its central atom there. It has a range where a product can fall back or carry that atom off, or where the whole molecule, if it ignored its neighbours, would fill most sites but leaves within a second, as the further step that uses that state up takes a second or no time. Where r²SCAN+rVV10 has a by-product leave within that second, its calculated exit is the further step, and gives no range.", "log10_of_the_precursor's_uptake_on_bare Si_over_that_on_Al₂O₃": {"r²SCAN+rVV10": [-0.1, "-1.4 to 0.0", "-3.0 to 0.0"], "rev-vdW-DF2": [-0.8, "-2.7 to 0.0", "-4.1 to 0.1"], "optB88-vdW": [-0.2, "-1.7 to 0.0", "-3.3 to 0.0"], "HSE06-D3(BJ)": [0.0, -0.9, "-2.5 to 0.0"], "spread": [0.8, 1.8, 1.6]}, "at_500_C": "By r²SCAN+rVV10, on bare Si the precursor is taken up by reacting (BCl₃ → BCl₂* + Cl*), at about 10^3 s⁻¹, or at about 10^4 s⁻¹ if that product, which can fall back, is used up at once. On bare Si DFT didn't search for a barrier on the way to that path's start, so the rate may be too high. On Al₂O₃ the precursor is taken up by reacting (O–H* + BCl₃ → O–BCl₂* + HCl), at about 10^4 s⁻¹. Its calculated uptake is left undecided between the two by r²SCAN+rVV10, rev-vdW-DF2 and optB88-vdW, but within tenfold on the two by HSE06-D3(BJ). It's over 1 s⁻¹ on both by all 4 methods."}, "run_times": {"about": "Measured hours of all the calculations that this pair draws on, most of which other records share. A card is a GPU.", "programs": ["dft", "dft", "PET-MAD-S 1.6.0", "simple-dftd3 1.7"], "r²SCAN+rVV10": {"core_hours": 88.59}, "rev-vdW-DF2": {"core_hours": 4.44}, "optB88-vdW": {"core_hours": 2.74}, "HSE06-D3(BJ)": {"core_hours": 13.87}, "ωB97M-V": {"core_hours": 39.45, "card_hours": 0.01}, "searches, and other runs": {"core_hours": 76.85, "card_hours": 0.09}}}